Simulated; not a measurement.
{"formula": "CaF2", "space_group": "Fm-3m", "property": "surface energy and band edges", "of": {"face": "(1 1 1)", "termination": "F, with Ca at 0.79 Å beneath it as cut"}, "method": {"name": "r²SCAN on a slab, with HSE06 for the band edges that are marked so", "program": "dft", "known_error": "In our tests on ten faces, ionisation energies were on average 0.4 eV off in HSE06 and 0.8 in r²SCAN, and up to 1.1 and 1.7 too low (MgO), and seven faces' affinities 0.3 and 0.4 eV off on average, and up to 0.9 and 1.2; the surface energy is untested."}, "notes": ["The band edges are the crystal's own, and leave out the face's states in the gap.", "The cut breaks 15.6 Ca–F (2.36 Å) bonds per nm², for the two new faces together.", "The slab is bare and stoichiometric. A learned potential (PET-OMat) chose its cut and starting positions, from which r²SCAN relaxed it, with its middle held. A reconstruction may have been missed.", "The remaining notes are on the crystal's structure and ground state.", "The gap of a halide in r²SCAN is typically 25 to 35% too narrow, by our tests."], "caution": "Some of these results are doubtful; see the notes after them.", "values": {"surface_energy_J_per_m2": 0.49, "ionisation_energy_eV": 8.6, "electron_affinity_eV": 0.56, "ionisation_energy_hse06_eV": 9.65, "electron_affinity_hse06_eV": 0.2, "gap_at_face_eV": 7.75, "empty_surface_states_below_conduction_bottom_eV": 0.28, "tensile_surface_stress_averaged_over_directions_N_per_m": 1.7, "outer_atoms_move_out_from_slab_middle_A": {"F": 0.0}}, "measured": ["Measured on CaF2 (Fm-3m): ionisation energy 11.96 eV (printed as work function, counted from valence band top).", "Measured: surface energy 0.45 J/m² (fluorite, single crystal, (111) face, cleavage).", "Measured: surface energy 0.45 J/m² ((111) face, 298 K)."], "structure": {"cell": {"a": 5.439}, "sites": [["Ca", "4a", 0, 0, 0], ["F", "8c", 0.25, 0.25, 0.25]], "relaxed_in": "r²SCAN", "starting_structure": "a measured one from the Crystallography Open Database", "slab": {"atoms": 21, "thickness_A": 22.0, "surface_cell": {"a": 3.85, "b": 3.85, "gamma": 120.0}}}, "ground_state": {"method": "r²SCAN", "program": "dft", "energy_above_hull_meV_per_atom": 0, "magnetic_order": "none"}, "notes_on_the_results": {"notes": ["The gap is wider than any in our tests, so the band edges may be off by more than in those.", "The remaining notes are on the crystal's structure and ground state.", "Only estimates put some other structures of this formula higher, so one may still be lower. They rest partly on a stored DFT result in the DFT code's r²SCAN+rVV10, shifted by a fit to the scale of the DFT code's r²SCAN, and partly on a structure that a learned potential relaxed, and DFT didn't."]}, "run_times": {"this_property": ["The learned potential PET-OMat, first guess at the structure, which DFT may not use (3 atoms): 9 s on 4 vCPUs (AMD EPYC).", "The learned potential PET-OMat, screening and relaxations of candidate slabs, 3 runs (at most 128 atoms): from 33 s (1 face) to 47 s (7 faces) on 16 vCPUs, summing to 1.9 min.", "r²SCAN relaxation in a fixed cell (15 atoms, 25 k-points, cell with vacuum, 4 steps): 11 s on 4 vCPUs (AMD EPYC).", "r²SCAN relaxation in a fixed cell, 7 runs (cell with vacuum): from 7 s (21 atoms, 25 k-points, 2 steps) to 2.5 min (66 atoms, 10 k-points, 3 steps) on 16 vCPUs, summing to 5.9 min.", "r²SCAN single point, 12 runs: from 2 s (3 atoms, 288 k-points) to 35 s (48 atoms, 8 k-points, cell with vacuum) on 4 vCPUs (AMD EPYC), summing to 1.9 min.", "r²SCAN single point, 4 runs (cell with vacuum): from 21 s (30 atoms, 18 k-points) to 46 s (48 atoms, 12 k-points) on 16 vCPUs, summing to 2.1 min.", "r²SCAN single point with band energies, 3 runs: from 1 s (3 atoms, 5×5×5 k-mesh, bands at 1 k-point) to 10 s (21 atoms, 36 k-points, bands at 16 k-points, cell with vacuum) on 4 vCPUs (AMD EPYC), summing to 13 s.", "r²SCAN single point with band energies, 3 runs (cell with vacuum): from 41 s (33 atoms, 24 k-points, bands at 33 k-points) to 67 s (45 atoms, 18 k-points, bands at 32 k-points) on 16 vCPUs, summing to 2.6 min.", "HSE06 single point with band energies (3 atoms, 5×5×5 k-mesh, bands at 2 k-points): 4 s on 16 vCPUs (Intel Xeon).", "HSE06 single point, 4 runs (cell with vacuum): from 28 s (15 atoms, 16 k-points) to 17 min (48 atoms, 8 k-points) on 16 vCPUs, summing to 24 min.", "Together these used 10 vCPU-hours.", "These runs were for 4 cuts of its faces together."]}}